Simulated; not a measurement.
{"formula": "Sc8P3Te4Se", "space_group": "R-3m", "property": "optical response and colour of a metal", "method": {"name": "r²SCAN", "program": "dft", "known_error": "In our tests on 21 metals, its reflectance near 633 nm missed the measured one by 4 percentage points in the median, but by 19 to 28 in copper, TiN and AuAl₂, and in an earlier test by 38 in VN."}, "notes": ["The spectrum is that of independent particles, without local fields or spin–orbit coupling. The free electrons' damping isn't calculated, but taken as 0.1 eV. The transitions between bands are smeared by 0.1 eV, and their lifetimes, which would smooth peaks and dips, are left out.", "A reflectance is a flat surface's at normal incidence, and the colour is that of its mirror reflection in daylight. They and ε are means over polarisations. The film is free-standing and has that mean ε, and the sunlight is AM1.5G. The sphere is far smaller than the wavelength, and a value for a range is a mean over photon energy. The dip is the lowest clear local minimum from 390 to 750 nm, and its place is only rough.", "The lowest plasmon is taken as the first energy at which ε₁ rises through zero with an ε₂ under 2, or under 5 if that zero is sharp. The strongest peak of energy loss can lie far higher. Over 8 eV ε₁ often grazes zero, so the plasmon can be many eV wide, and another zero could have counted. Its energy hasn't been tested against measurement."], "values": {"unscreened_plasma_energy_of_free_electrons_eV": 3.02, "least_unscreened_plasma_energy_over_polarisations_eV": 1.82, "polarisation_of_plasmon_and_onset": "across c", "lowest_plasmon_eV": 17.31, "interband_onset_eV": null, "reflectance_percent": {"450 nm": 29, "550 nm": 31, "633 nm": 34, "650 nm": 34}, "permittivity_at_633_nm": {"ε1": 4.6, "ε2": 9.2}, "dip_in_reflectance": {"wavelength_nm": 450, "reflectance_percent": 29}, "interband_ε2": {"0.5 eV": 21, "0.75 eV": 8.9, "1 eV": 5.1, "1.25 eV": 5.4, "1.5 eV": 9.2, "2 eV": 8.8, "3 eV": 7.2, "5 eV": 9.0}, "colour_CIELAB": {"L*": 63, "a*": 3, "b*": 3, "C*": 4}, "sunlight_absorbed_by_an_opaque_piece_percent": 60, "daylight_through_a_10_nm_film_percent": 47, "width_of_hyperbolic_range_eV": 0.42, "absorption_of_a_small_sphere_in_water_um2_per_um3": {"400 to 700 nm": 13, "700 to 1350 nm": 10}, "mean_interband_ε2_from_800_to_2500_nm": 8.2}, "structure": {"cell": {"a": 7.846, "c": 19.949}, "sites": [["Sc", "6c", 0, 0, 0.2351], ["Sc", "18h", 0.1598, 0.8402, 0.0975], ["P", "9d", 0.5, 0, 0.5], ["Te", "3a", 0, 0, 0], ["Te", "9e", 0.5, 0, 0], ["Se", "3b", 0, 0, 0.5]], "relaxed_in": "r²SCAN", "starting_structure": "a calculated one from the Alexandria database"}, "ground_state": {"method": "r²SCAN", "program": "dft", "energy_above_hull_meV_per_atom": 27, "magnetic_order": "none"}, "notes_on_the_results": {"notes": ["The free electrons' plasma energy is 3.02 eV (3.5 across c and 1.8 along c). The plasmon is given for light polarised across c, where the crystal conducts best. That polarisation's ε₁ first rises through zero at 1.29 eV, but with an ε₂ of 6.3 that is too damped to count as a plasmon. The lowest zero that is sharp, or has little loss, is the plasmon at 17.31 eV.", "Up to 8 eV, the mean ε₂ of the transitions between bands has local peaks of 11 at 1.7 eV and 11 at 4.0 eV. For light polarised across c, the ε₂ of the transitions between bands is already over 1 at 0.3 eV, the lowest energy that is looked at, so no onset is given. A clear window, in which it stays under 1 just above the plasmon, is looked for only where the plasmon lies under 5 eV.", "At 633 nm, by axis, ε is 3.7 + 7.0i across c and 6.4 + 14i along c. Depending on the polarisation, it reflects 30% across c and 42% along c, a contrast of 12 points.", "Between 0.5 and 5 eV, a small sphere of it in water absorbs with its most prominent peak at 1.17 eV, where its cross-section for each volume is 15 μm² per μm³ and ε is −3.1 + 5.9i for the polarisation that absorbs most. By 5 eV that cross-section has risen further, to 49. The sphere's plasmon needs ε₁ near −3.5 and a small ε₂.", "From 0.66 eV to 1.08 eV the crystal is hyperbolic: ε₁ is negative for one polarisation and positive for another, and in both larger in size than ε₂. The loss matters least at 0.69 eV, where ε is −28 + 17i across c and 4.8 + 2.8i along c. Its lower end is set by the positive ε₁, and just beyond it ε is 3.1 + 3.2i along c. Its upper end is set by the negative ε₁, and just beyond it ε is −6.0 + 6.3i across c."]}, "run_times": {"this_property": ["r²SCAN single point with independent-particle optics (16 atoms, 6×6×6 k-mesh, 233 bands, k·p interpolation between the k-points): 3.0 min on 4 vCPUs (AMD EPYC)."]}}